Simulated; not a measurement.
{"formula": "Sc3CoCu", "space_group": "Fmmm", "property": "a calculation that gave no result", "of": {"calculation": "the spins' linear response", "settings": {"transition": "Néel", "functional": "r2SCAN"}}, "method": {"name": "the spins' linear response, for the crystal as relaxed in r²SCAN", "program": "dft"}, "notes": ["The remaining notes are on the crystal's structure and ground state.", "r²SCAN puts the magnetic metals Cr, Fe and Co too low in energy beside many of their compounds, so one that has been made can seem unstable, most of all where that element is among its competing phases."], "caution": "The crystal's structure or ground state is in some doubt; see the notes after the results.", "structure": {"cell": {"a": 5.707, "b": 8.612, "c": 14.579}, "sites": [["Sc", "8i", 0, 0, 0.1952], ["Sc", "16m", 0, 0.1865, 0.3965], ["Co", "8f", 0.25, 0.25, 0.25], ["Cu", "8g", 0.2024, 0, 0]], "relaxed_in": "r²SCAN", "starting_structure": "a calculated one from the Alexandria database"}, "ground_state": {"method": "r²SCAN", "program": "dft", "energy_above_hull_meV_per_atom": 74, "magnetic_order": "antiferromagnetic", "kind_of_order_is_decided_in_this_method": false}, "notes_on_the_results": {"notes": ["The calculation in r²SCAN gave no ordering temperature. In this calculation the moments die, so there is nothing to couple.", "The remaining notes are on the crystal's structure and ground state.", "The magnetic order is undecided, since the lowest states are too close to rank with confidence. DFT often gives a metal weak moments that the real one lacks, so this one's may not be real."]}, "run_times": {"this_calculation": ["r²SCAN single point (10 atoms, 96 k-points, spin-polarised, light settings): 33 s on 4 vCPUs (AMD EPYC)."]}}